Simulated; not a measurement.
{"formula": "AgTe", "space_group": "Pnma", "property": "electric field gradients and quadrupole couplings", "method": {"name": "r²SCAN+rVV10", "program": "dft", "known_error": "In our tests on 74 crystals, 83 quadrupole couplings of various elements lay typically 10% from the measured ones, and within 25% four times in five, though small ones can be far off."}, "notes": ["The gradients are for atoms at rest. Vzz is the tensor's principal value of largest size. A site's number counts its element's sites in the structure's order.", "Spin–orbit coupling is left out, which can move the gradients at and beside Te. In our tests it moved some heavy elements' by next to nothing, and Bi's in Bi₂Se₃ by over half.", "The remaining notes are on the crystal's structure and ground state.", "r²SCAN+rVV10 puts Cu's and Ag's filled d levels too high, so such a compound's gap is typically 0.6 to 1.1 eV too narrow, and can close."], "caution": "The crystal's structure or ground state is in some doubt; see the notes after the results.", "values": {"sites": {"Ag1": {"Vzz_1e21_V_per_m2": -3.0, "asymmetry": 0.55, "Vzz_axis": "towards a neighbouring Te"}, "Ag2": {"Vzz_1e21_V_per_m2": 5.11, "asymmetry": 0.27, "Vzz_axis": "at 88° to its shortest bond (to Te)"}, "Ag3": {"Vzz_1e21_V_per_m2": 7.21, "asymmetry": 0.64, "Vzz_axis": "at 85° to its shortest bond (to Te)"}, "Te1": {"Vzz_1e21_V_per_m2": -71.8, "asymmetry": 0.15}, "Te2": {"Vzz_1e21_V_per_m2": -4.53, "asymmetry": 0.8}, "Te3": {"Vzz_1e21_V_per_m2": 42.5, "asymmetry": 0.17}}}, "structure": {"cell": {"a": 19.889, "b": 8.942, "c": 4.656}, "sites": [["Ag", "4c", 0.0579, 0.25, 0.2106], ["Ag", "4c", 0.3457, 0.25, 0.2152], ["Ag", "8d", 0.0688, 0.0039, 0.6088], ["Te", "4c", 0.2402, 0.25, 0.8106], ["Te", "4c", 0.4747, 0.25, 0.7989], ["Te", "8d", 0.1586, 0.0227, 0.069]], "relaxed_in": "r²SCAN+rVV10", "starting_structure": "a measured one from the Crystallography Open Database"}, "ground_state": {"method": "r²SCAN+rVV10", "program": "dft", "energy_above_hull_meV_per_atom": 8, "magnetic_order": "none"}, "notes_on_the_results": {"notes": ["By Löwdin's projections, Ag1's d orbitals hold 9.90 electrons, and dxy + dx²−y² − (dxz + dyz)/2 − dz² is +0.02, with z along the axis of Vzz; Ag2's d orbitals hold 9.91 electrons, and dxy + dx²−y² − (dxz + dyz)/2 − dz² is 0.00, with z along the axis of Vzz; Ag3's d orbitals hold 9.89 electrons, and dxy + dx²−y² − (dxz + dyz)/2 − dz² is −0.02, with z along the axis of Vzz. These counts move charge from anions to cations, so they compare only between sites with like neighbours, and to about 0.03 electron. A positive imbalance makes Vzz more positive, but uneven p orbitals, which aren't counted, often outweigh it.", "The remaining notes are on the crystal's structure and ground state.", "Learned potentials relaxed some other structures of this formula and put them higher, and DFT didn't calculate them, so one may still be lower."]}, "run_times": {"this_property": ["r²SCAN+rVV10 single point with electric field gradients (32 atoms, 48 k-points): 33 s on 16 vCPUs (AMD EPYC).", "r²SCAN+rVV10 single point (32 atoms, 48 k-points): 66 s on 16 vCPUs (AMD EPYC).", "Together these used 26 vCPU-minutes."]}}